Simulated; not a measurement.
{"formula": "Sb2Se3", "space_group": "Pnma", "property": "a U for most anions' p and metals' d shells, and the gap", "method": {"name": "ACBN0, starting from the crystal as relaxed in r²SCAN+rVV10", "program": "Octopus 16.4; Quantum ESPRESSO 7.5", "run_in": "PBEsol+U by ACBN0", "as_run": ["Octopus calculated a U, less its J, for each shell below, from its own orbitals and occupations by ACBN0, self-consistently in PBEsol, without spin or spin–orbit coupling and with no atom moved."], "by_quantity": ["band gap: PBEsol with ACBN0's U's"], "in_general": "ACBN0 gives most anions' p shells and most metals' filled or filling d shells a U, from their Hartree–Fock energy, self-consistently in PBEsol without spin–orbit coupling. Its orbitals aren't orthogonalised, which can change gaps by 1 eV. A magnet starts from its ground state's order, and its orbitals' states aren't searched. On 67 crystals, four magnetic, our tests missed measured gaps by 0.5 eV on average, and by up to 2.4. Octopus calculates the U's and the bands, and Quantum ESPRESSO checks the gap with the same U's. Our own scripts read the gaps from them."}, "notes": ["Octopus calculated a U, less its J, for each shell below, from its own orbitals and occupations by ACBN0, self-consistently in PBEsol, without spin or spin–orbit coupling and with no atom moved.", "The band edges were sought on the k-mesh, and at the ground state's own edges and nearest valleys."], "structure": {"cell": {"a": 12.01, "b": 3.989, "c": 11.599}, "sites": [["Sb", "4c", 0.0302, 0.25, 0.1708], ["Sb", "4c", 0.3551, 0.25, 0.9615], ["Se", "4c", 0.053, 0.25, 0.6287], ["Se", "4c", 0.2105, 0.25, 0.306], ["Se", "4c", 0.372, 0.25, 0.5541]], "relaxed_in": "r²SCAN+rVV10", "starting_structure": "a measured one from the Crystallography Open Database"}, "values": {"band_gap_by_ACBN0_in_eV": 1.22, "mean_U_of_the_most_electronegative_anion's_p_shell_by_ACBN0_in_eV": 3.2}, "notes_on_the_results": {"notes": ["Hubbard U: Sb1 4d 18.27, Sb2 4d 18.27, Se1 4p 3.24, Se2 4p 3.16 and Se3 4p 3.15 eV. No other shell gets one. A state counts towards a U by its share on that shell, so the U is smaller, often by half, where the shell's band mixes with another.", "Band gap: those U's give 1.22 eV (Quantum ESPRESSO, which checks it, gives 1.23 eV). It is indirect, and the least direct one is 1.24 eV. In plain PBEsol, on the same structure, the gap is 0.83 eV."]}, "run_times": {"this_calculation": ["Octopus, PBEsol ACBN0 self-consistent DFT+U ground state with a second run without U (20 atoms, 16 k-points, 24×68×72 real-space grid): 88 min on 32 vCPUs (Intel Xeon)."]}}